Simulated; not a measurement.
{"formula": "K2NpSbTe4", "space_group": "P2/m", "property": "effective masses", "method": {"name": "r²SCAN+rVV10 without spin–orbit coupling or phonons, as the bare bands' conductivity masses, averaged over each edge's carriers at 300 K", "program": "The DFT code and BoltzTraP2 26.3.1"}, "notes": ["A carrier's mass is the harmonic mean over directions.", "The distance to the next band is the least at one k-point, among the states within 0.1 eV of the edge.", "The moments are held in their order, which a real crystal may have lost at 300 K. Another order, even of nearly the same energy, can halve or double a heavy mass.", "In reality an actinide's 5f bands are much changed by spin–orbit coupling and by correlation, which are left out, so the figures for any edge that is made of them are only a rough guide.", "The remaining notes are on the crystal's structure and ground state.", "A partly filled 5f shell has several states in r²SCAN, and a calculation can end in one that is up to 0.1 eV per atom above the lowest, with another gap and another ranking of the magnetic orders.", "The ground state's moments on neptunium are the spins alone, without the orbital moments that spin–orbit coupling brings. The real moments on neptunium, and their order, may be quite different, or they may vanish.", "The ground state's two gaps alone don't show whether spin–orbit coupling has inverted the bands.", "With moments on an open 5f shell, the gap in r²SCAN+rVV10 was typically one to two thirds of HSE06's in our tests, both without spin–orbit coupling, which may narrow them.", "With spin–orbit coupling a gap in r²SCAN+rVV10 is usually too narrow, unless the bands are inverted, so it needn't be nearer the real one than the gap without.", "r²SCAN+rVV10 can choose the wrong magnetic order, or give one to a crystal that really has none."], "caution": "Some of these results are doubtful; see the notes after them.", "structure": {"cell": {"a": 7.863, "b": 4.516, "c": 8.521, "beta": 107.72}, "sites": [["K", "1a", 0, 0, 0], ["K", "1e", 0.5, 0.5, 0], ["Np", "1f", 0, 0.5, 0.5], ["Sb", "1g", 0.5, 0, 0.5], ["Te", "2m", 0.2439, 0, 0.7153], ["Te", "2n", 0.2681, 0.5, 0.2889]], "relaxed_in": "r²SCAN+rVV10", "starting_structure": "a calculated one from the Alexandria database"}, "values": {"electron_mass_mₑ": 0.27, "electron_masses_by_direction_mₑ": {"along b": 0.15, "at 3° from a": 0.36, "at 3° from the normal to the ab plane": 0.63}, "electron_density_of_states_mass_mₑ": 0.34, "effective_density_of_conduction_states_at_300_K_per_cm3": 5.1e+18, "distance_to_the_next_conduction_band_of_its_spin_eV": 0.14, "hole_mass_mₑ": 4.9, "hole_masses_by_direction_mₑ": {"along b": 2.6, "at 3° from c": 4.8, "at 3° from the normal to the bc plane": 43}, "hole_density_of_states_mass_mₑ": 3.4, "effective_density_of_valence_states_at_300_K_per_cm3": 1.6e+20, "distance_to_the_next_valence_band_of_its_spin_eV": 0.07}, "ground_state": {"method": "r²SCAN+rVV10", "program": "dft", "energy_above_hull_meV_per_atom": 10, "magnetic_order": "antiferromagnetic", "kind_of_order_is_decided_in_this_method": false}, "notes_on_the_results": {"notes": ["The gap of these bands, 0.87 eV, is well under HSE06's, 1.50, so a light band's mass is probably too light.", "The magnetic cell is twice as large as the crystal's primitive cell. That folds the bands, so the next band can be the same one, brought from another wavevector.", "The remaining notes are on the crystal's structure and ground state.", "Its orders lie further apart than couplings of spins could put them, mostly by their fillings of the 5f orbitals, so the order is in doubt."], "on_the_method": {"known_error": "We have no test on magnets or on bands as narrow as its holes', whose masses depend strongly on the functional, and whose real carriers often hop as small polarons."}}, "run_times": {"this_property": ["r²SCAN+rVV10 single point with band energies, 6 runs (16 atoms, 64 k-points, spin-polarised): from 1.7 min (bands at 32 k-points) to 5.8 min (bands at 320 k-points) on 16 vCPUs, summing to 22 min.", "BoltzTraP2, band interpolation and Boltzmann transport (16 atoms, 12 bands, 604 irreducible k-points): 17 s on 4 vCPUs (AMD EPYC).", "Together these used 6.0 vCPU-hours."]}}